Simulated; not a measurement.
{"formula": "OsP2", "space_group": "Pnnm", "property": "an insulator's quasiparticle gap, as photoemission measures it", "method": {"name": "a repeat of G₀W₀, starting from the crystal as relaxed in r²SCAN", "program": "VASP 6.6.1", "settings": {"start": "r²SCAN"}, "as_run": ["G₀W₀ was repeated only on a coarser k-mesh and with the smaller bases, with no estimate of the repeat's own error. The corrections for finer meshes and for the largest basis are our DFT code's in both results, and are unchecked."], "by_quantity": ["band gap, least direct gap: G₀W₀ from r²SCAN"], "the_first_calculation_in_general": "One step of many-body perturbation theory corrects a starting functional's band edges for screened exchange and correlation. Excitons, phonons and spin–orbit coupling, which usually lower absorption edges, are left out. Started from r²SCAN it averaged 0.1 eV above 24 simple solids' measured gaps, and started from HSE06 0.3, scattering by 0.2. From r²SCAN, shallow filled d levels left gaps too narrow, by 1.4 eV in CuCl and 0.5 in ZnO, probably partly because our basis is incomplete. Our DFT code calculates the quasiparticle levels. Our own scripts extrapolate them in plane waves and k-points, interpolate the corrections onto the crystal's denser bands, and for heavy atoms may estimate spin–orbit coupling from its effect in r²SCAN."}, "caution": "Some of these results are doubtful; see the notes after them.", "structure": {"cell": {"a": 5.101, "b": 5.909, "c": 2.943}, "sites": [["Os", "2a", 0, 0, 0], ["P", "4g", 0.1633, 0.3729, 0]], "relaxed_in": "r²SCAN", "starting_structure": "a measured one from the Crystallography Open Database"}, "values": {"band_gap_by_G₀W₀_from_r²SCAN_in_eV": 1.08, "least_direct_gap_by_G₀W₀_from_r²SCAN_in_eV": 1.23, "excess_of_the_least_direct_gap_over_the_band_gap_by_G₀W₀_from_r²SCAN_in_eV": 0.15}, "notes_on_the_results": {"notes": ["VASP repeated G₀W₀ from r²SCAN on the ground state's structure, with its own PAW files, on 64 k-points. A band edge lies off that mesh, so the two codes are taken to differ there as they do on it. VASP also repeated the runs that extrapolate the basis, up to a cutoff of 260 eV in the screening, on a coarse mesh. The corrections for finer meshes and higher cutoffs are our DFT code's.", "Band gap by G₀W₀: 1.08 eV with VASP's runs in place of those of our DFT code, against 1.18 from our DFT code alone. The least direct gap is 1.23 eV, against 1.51.", "G₀W₀ was repeated only on a coarser k-mesh and with the smaller bases, with no estimate of the repeat's own error. The corrections for finer meshes and for the largest basis are our DFT code's in both results, and are unchecked."]}, "run_times": {"this_calculation": ["VASP, G₀W₀@r²SCAN quasiparticle energies with their ground state, 4 runs (6 atoms): from 33 s (6 k-points, 224 bands, 100 eV screening cutoff) to 6.8 min (64 k-points, 224 bands, 100 eV screening cutoff) on 16 vCPUs, summing to 11 min."]}}